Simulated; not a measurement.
{"material": "amorphous Be₀.₈Si₀.₂O₁.₂ on GaN", "family": "amorphous insulators on GaN and silicon carbide", "design": {"channel": "GaN", "host": "Be", "guest": "Si", "share": 0.2, "nitrogen": 0}, "what": "one cell of amorphous Be₀.₈Si₀.₂O₁.₂", "formula": "Be52O78Si13", "method": "Quenched from the melt with the learned potential PET-MAD, which also gave the vibrations, and relaxed with its cell in r²SCAN (our DFT code). The gap with vibrations is from one snapshot, so its difference from the gap at rest is noisy. A gap is at Γ. It passes over one filled level for every 20 anions, and up to as many empty ones that are spread over fewer than ten atoms. The optical permittivity is from r²SCAN in VASP.", "check_against_measurements": {"summary": "Barriers for holes were compared with 18 photoemission values from three groups, mostly of simple oxides on GaN. A change of insulator within one group's values was 0.63 eV off, against 1.03 eV for predicting no change, but among the metal oxides alone it was hardly better than predicting no change. Barriers for electrons failed the same check (1.6 eV off, no better than no change), and oxynitrides, the interface's own dipole and the other properties are unchecked.", "properties": {"barrier for holes": {"bar": "missed, with an error in a change of 0.63 eV, where 0.5 was allowed and predicting no change gives 1.03", "least_change_taken_as_resolved": "0.65 eV"}}, "failed": {"barrier for electrons": "an error in a change of 1.63 eV, against a bar of 0.50 and 1.60 for predicting no change"}}, "known_limit": "Against 12 measured cases on GaN and SiC, ten of this method's conduction edges were within about 0.8 eV, as often high as low. MgO's was about 3 eV too low, and that of an oxide of Al and Ti 1.5 eV too high. So a change in the barrier for electrons between insulators was no better than predicting none.", "caveats": ["By our own rule, a cell is partly crystallised if its cations' strongest Bragg peak is over half a perfect crystal's. Glassy ones have 0.15 to 0.4 of it, and some lie between.", "The hybrid's gaps of these glasses can miss those of real films by about 2 eV either way. Silica's is 9.9 eV against a measured 8.9 (Afanas'ev and Stesmans, 2000), and MgO's barriers on GaN are 2.3 eV for holes and 0.1 for electrons, against a measured 1.2 and 2.8 (Supardan and colleagues, 2019)."], "quench_ps": 14.4, "partly_crystallised": false, "density_g_cm3": 2.314, "optical_permittivity_zz": 2.472, "gap_ev": {"r2scan": 5.117, "hse06": 6.265, "dielectric_dependent_pbe0": 8.559, "dielectric_dependent_pbe0_with_vibrations": 8.254}, "cations": {"Be": {"anions_around": 3.442, "median_bond_angstrom": 1.591}, "Si": {"anions_around": 4.0, "median_bond_angstrom": 1.628}}, "largest_force_left_ev_angstrom": 0.045, "structure_from_learned_potential": {"lattice_angstrom": [[11.454, 0.0, 0.0], [0.0, 11.454, 0.0], [0.0, 0.0, 11.454]], "sites_fractional": [["O", 0.0491, 0.6005, 0.0675], ["O", 0.2493, 0.5962, 0.1872], ["Be", 0.65, 0.3048, 0.7939], ["Be", 0.2258, 0.4254, 0.413], ["O", 0.3766, 0.8678, 0.6975], ["O", 0.2137, 0.2108, 0.9392], ["Si", 0.1285, 0.6644, 0.1617], ["Be", 0.2767, 0.24, 0.2838], ["O", 0.0793, 0.9065, 0.9086], ["Be", 0.1448, 0.7144, 0.8351], ["O", 0.1445, 0.7911, 0.7146], ["O", 0.8146, 0.299, 0.2033], ["O", 0.5864, 0.3274, 0.2587], ["Be", 0.0629, 0.0413, 0.5714], ["O", 0.7891, 0.4935, 0.6098], ["Be", 0.2468, 0.0756, 0.9125], ["Be", 0.3676, 0.0366, 0.2554], ["Si", 0.8038, 0.8886, 0.0483], ["Be", 0.3079, 0.5589, 0.7242], ["O", 0.7447, 0.9578, 0.4076], ["O", 0.975, 0.6387, 0.6405], ["Be", 0.6995, 0.7083, 0.8493], ["Be", 0.8791, 0.9018, 0.6344], ["O", 0.53, 0.4434, 0.9839], ["O", 0.7431, 0.4753, 0.0728], ["O", 0.07, 0.0208, 0.1393], ["Be", 0.288, 0.6437, 0.9353], ["O", 0.8916, 0.7792, 0.0023], ["Be", 0.1428, 0.9049, 0.23], ["O", 0.6768, 0.8385, 0.8173], ["Be", 0.9751, 0.3211, 0.894], ["O", 0.6608, 0.1171, 0.562], ["O", 0.4673, 0.7177, 0.2302], ["Si", 0.9636, 0.0035, 0.2309], ["O", 0.4723, 0.9405, 0.921], ["Be", 0.5156, 0.1353, 0.0901], ["O", 0.4307, 0.2108, 0.0187], ["Be", 0.2915, 0.4572, 0.1969], ["O", 0.8649, 0.3027, 0.9691], ["Be", 0.466, 0.1933, 0.69], ["Be", 0.4155, 0.9794, 0.7869], ["Be", 0.727, 0.5284, 0.7303], ["Be", 0.7326, 0.5548, 0.1949], ["Be", 0.2126, 0.0915, 0.6978], ["Be", 0.9167, 0.247, 0.2958], ["O", 0.8796, 0.7734, 0.391], ["O", 0.2467, 0.1886, 0.1607], ["O", 0.6214, 0.6261, 0.9277], ["Be", 0.0762, 0.7305, 0.6096], ["O", 0.5919, 0.5125, 0.6599], ["O", 0.4294, 0.4908, 0.1916], ["Be", 0.4026, 0.9736, 0.0337], ["Be", 0.1798, 0.8684, 0.997], ["Be", 0.0961, 0.5277, 0.8666], ["Be", 0.451, 0.8931, 0.5927], ["O", 0.434, 0.0042, 0.5083], ["O", 0.2294, 0.5575, 0.4384], ["Si", 0.3012, 0.2536, 0.0447], ["Si", 0.5429, 0.6679, 0.3369], ["O", 0.8532, 0.937, 0.1694], ["O", 0.433, 0.544, 0.8022], ["Be", 0.9156, 0.6899, 0.7629], ["O", 0.5079, 0.0715, 0.7182], ["Si", 0.0417, 0.3039, 0.5075], ["O", 0.1852, 0.3297, 0.504], ["Be", 0.3909, 0.6311, 0.1629], ["Be", 0.615, 0.2885, 0.3932], ["O", 0.9635, 0.2171, 0.8105], ["O", 0.0104, 0.1804, 0.5707], ["O", 0.2316, 0.7594, 0.9322], ["O", 0.2602, 0.3713, 0.2971], ["O", 0.2631, 0.9912, 0.0195], ["Si", 0.4765, 0.4451, 0.7086], ["O", 0.1008, 0.7535, 0.4815], ["Si", 0.6594, 0.4898, 0.9583], ["O", 0.3446, 0.1473, 0.3595], ["Be", 0.8203, 0.3563, 0.0791], ["Be", 0.2834, 0.7791, 0.6799], ["O", 0.4524, 0.0312, 0.1501], ["O", 0.6236, 0.5556, 0.2755], ["O", 0.1811, 0.2411, 0.7157], ["Si", 0.6873, 0.2303, 0.2185], ["O", 0.9792, 0.9343, 0.5461], ["Be", 0.7214, 0.1088, 0.6826], ["O", 0.8423, 0.6173, 0.2201], ["O", 0.0818, 0.0375, 0.7146], ["O", 0.7815, 0.8066, 0.5849], ["Si", 0.9209, 0.5259, 0.57], ["O", 0.147, 0.8021, 0.1358], ["O", 0.3439, 0.4295, 0.6539], ["O", 0.2116, 0.0637, 0.5504], ["O", 0.9983, 0.411, 0.5934], ["O", 0.9207, 0.8399, 0.7689], ["O", 0.5208, 0.312, 0.7453], ["O", 0.7035, 0.4271, 0.8383], ["O", 0.6858, 0.1765, 0.3507], ["O", 0.6492, 0.7453, 0.3913], ["Be", 0.7979, 0.9215, 0.8148], ["O", 0.3909, 0.6078, 0.0133], ["Be", 0.4871, 0.5801, 0.9208], ["O", 0.2541, 0.9741, 0.2475], ["Be", 0.3421, 0.6114, 0.5024], ["Be", 0.2029, 0.0518, 0.1407], ["Si", 0.7508, 0.8261, 0.4457], ["O", 0.0587, 0.6531, 0.292], ["O", 0.7822, 0.9889, 0.699], ["O", 0.9213, 0.1183, 0.293], ["O", 0.3739, 0.2139, 0.5871], ["Be", 0.0779, 0.9112, 0.7719], ["O", 0.8434, 0.9713, 0.9347], ["O", 0.0827, 0.3968, 0.8779], ["O", 0.7294, 0.2004, 0.7856], ["O", 0.668, 0.8645, 0.04], ["O", 0.2956, 0.3943, 0.0616], ["Be", 0.9725, 0.6729, 0.9879], ["Be", 0.6861, 0.8685, 0.67], ["O", 0.79, 0.6365, 0.7861], ["Be", 0.0085, 0.8545, 0.439], ["O", 0.9883, 0.3186, 0.3799], ["Be", 0.5416, 0.4517, 0.2484], ["O", 0.5814, 0.8931, 0.5973], ["Be", 0.1627, 0.2906, 0.8397], ["Be", 0.0384, 0.1736, 0.7094], ["Be", 0.6641, 0.4585, 0.5586], ["O", 0.015, 0.6453, 0.86], ["O", 0.2171, 0.5793, 0.8296], ["O", 0.3083, 0.6567, 0.6277], ["Be", 0.5949, 0.8883, 0.9296], ["Be", 0.2672, 0.3077, 0.6186], ["Si", 0.9164, 0.65, 0.3301], ["O", 0.0357, 0.9127, 0.3182], ["Be", 0.7087, 0.0776, 0.4421], ["Si", 0.3364, 0.1051, 0.4977], ["Be", 0.5588, 0.0311, 0.594], ["O", 0.9184, 0.5534, 0.432], ["Be", 0.4161, 0.4659, 0.0549], ["Be", 0.8394, 0.2118, 0.8627], ["O", 0.6463, 0.1642, 0.1059], ["Be", 0.1406, 0.6506, 0.4096], ["Be", 0.9509, 0.8785, 0.9102], ["O", 0.4597, 0.6225, 0.4406], ["O", 0.6127, 0.3711, 0.4858], ["O", 0.2966, 0.052, 0.7952]]}, "structure_after_r2scan": {"lattice_angstrom": [[11.482, -0.147, -0.052], [-0.147, 11.3, 0.007], [-0.052, 0.007, 11.516]], "sites_fractional": [["O", 0.0401, 0.5927, 0.0703], ["O", 0.245, 0.5938, 0.1842], ["Be", 0.6452, 0.303, 0.7976], ["Be", 0.2249, 0.4243, 0.4107], ["O", 0.3776, 0.8682, 0.6996], ["O", 0.2144, 0.2065, 0.9391], ["Si", 0.1229, 0.6585, 0.1623], ["Be", 0.2763, 0.2366, 0.2836], ["O", 0.081, 0.907, 0.9087], ["Be", 0.1456, 0.7138, 0.8344], ["O", 0.145, 0.7916, 0.7151], ["O", 0.817, 0.3055, 0.2032], ["O", 0.5872, 0.3292, 0.2567], ["Be", 0.0649, 0.0405, 0.5731], ["O", 0.7888, 0.4863, 0.6146], ["Be", 0.2467, 0.0708, 0.9121], ["Be", 0.3701, 0.0324, 0.2561], ["Si", 0.806, 0.8848, 0.0465], ["Be", 0.3084, 0.5607, 0.7214], ["O", 0.7541, 0.9635, 0.41], ["O", 0.9724, 0.6398, 0.6406], ["Be", 0.7009, 0.7093, 0.8484], ["Be", 0.8799, 0.9017, 0.6343], ["O", 0.5259, 0.4445, 0.9856], ["O", 0.7407, 0.4764, 0.073], ["O", 0.0737, 0.0177, 0.1384], ["Be", 0.2882, 0.6433, 0.9351], ["O", 0.8914, 0.7751, 0.9989], ["Be", 0.1411, 0.9021, 0.2296], ["O", 0.6774, 0.8402, 0.8153], ["Be", 0.9784, 0.3171, 0.8966], ["O", 0.6631, 0.12, 0.5622], ["O", 0.4637, 0.7225, 0.2313], ["Si", 0.9667, 0.0035, 0.2284], ["O", 0.4749, 0.9416, 0.9223], ["Be", 0.5172, 0.1364, 0.091], ["O", 0.4322, 0.211, 0.0194], ["Be", 0.2877, 0.4551, 0.1958], ["O", 0.8673, 0.3051, 0.9695], ["Be", 0.4622, 0.1933, 0.6915], ["Be", 0.4169, 0.9804, 0.7876], ["Be", 0.727, 0.5259, 0.7325], ["Be", 0.7296, 0.5565, 0.1942], ["Be", 0.2133, 0.0932, 0.6999], ["Be", 0.918, 0.2517, 0.293], ["O", 0.8813, 0.7735, 0.393], ["O", 0.251, 0.1846, 0.1603], ["O", 0.6224, 0.6284, 0.9285], ["Be", 0.0749, 0.7323, 0.6092], ["O", 0.5929, 0.5142, 0.6616], ["O", 0.4258, 0.4915, 0.1924], ["Be", 0.4052, 0.9714, 0.0345], ["Be", 0.1786, 0.8658, 0.9983], ["Be", 0.0973, 0.5253, 0.8616], ["Be", 0.4507, 0.8922, 0.5941], ["O", 0.4319, 0.0031, 0.5086], ["O", 0.2305, 0.558, 0.4348], ["Si", 0.303, 0.2511, 0.0442], ["Si", 0.5415, 0.6718, 0.3355], ["O", 0.8567, 0.9314, 0.1681], ["O", 0.4335, 0.5473, 0.8023], ["Be", 0.9157, 0.6896, 0.7629], ["O", 0.5084, 0.073, 0.7177], ["Si", 0.0416, 0.3044, 0.5082], ["O", 0.1848, 0.3297, 0.5044], ["Be", 0.3878, 0.6334, 0.1632], ["Be", 0.6158, 0.2924, 0.3912], ["O", 0.9604, 0.2149, 0.8101], ["O", 0.0094, 0.1792, 0.5717], ["O", 0.2296, 0.7575, 0.9346], ["O", 0.2572, 0.3685, 0.2962], ["O", 0.2661, 0.9879, 0.0199], ["Si", 0.476, 0.4475, 0.7102], ["O", 0.1019, 0.7525, 0.482], ["Si", 0.6561, 0.4905, 0.9598], ["O", 0.3435, 0.1456, 0.3606], ["Be", 0.8224, 0.3609, 0.0779], ["Be", 0.2818, 0.7802, 0.6787], ["O", 0.4545, 0.0301, 0.1518], ["O", 0.6203, 0.5607, 0.2722], ["O", 0.1827, 0.2426, 0.7168], ["Si", 0.6894, 0.2345, 0.2189], ["O", 0.9815, 0.9308, 0.5478], ["Be", 0.7237, 0.1112, 0.6826], ["O", 0.8404, 0.6188, 0.2214], ["O", 0.0821, 0.038, 0.7162], ["O", 0.7795, 0.8068, 0.5841], ["Si", 0.9183, 0.5237, 0.571], ["O", 0.1403, 0.7982, 0.1354], ["O", 0.3446, 0.4314, 0.6525], ["O", 0.2098, 0.0609, 0.5509], ["O", 0.9999, 0.4122, 0.5933], ["O", 0.9223, 0.8403, 0.7688], ["O", 0.5168, 0.3129, 0.7482], ["O", 0.6997, 0.4266, 0.8419], ["O", 0.6898, 0.1815, 0.3515], ["O", 0.6498, 0.7514, 0.3875], ["Be", 0.7998, 0.924, 0.814], ["O", 0.3911, 0.6102, 0.0134], ["Be", 0.4866, 0.5823, 0.9221], ["O", 0.2567, 0.9673, 0.2464], ["Be", 0.3428, 0.6129, 0.5009], ["Be", 0.2077, 0.0468, 0.1395], ["Si", 0.7547, 0.8287, 0.4447], ["O", 0.0567, 0.6489, 0.294], ["O", 0.787, 0.9921, 0.6984], ["O", 0.9252, 0.1222, 0.2827], ["O", 0.3721, 0.2135, 0.5881], ["Be", 0.0774, 0.9106, 0.7726], ["O", 0.8471, 0.9707, 0.9349], ["O", 0.0868, 0.3936, 0.8791], ["O", 0.7265, 0.2013, 0.787], ["O", 0.6698, 0.861, 0.0375], ["O", 0.2941, 0.3928, 0.0603], ["Be", 0.9708, 0.6671, 0.9867], ["Be", 0.6856, 0.8687, 0.6679], ["O", 0.7898, 0.6369, 0.7866], ["Be", 0.0102, 0.8541, 0.4392], ["O", 0.9883, 0.3214, 0.3814], ["Be", 0.538, 0.4532, 0.2487], ["O", 0.5806, 0.8948, 0.5974], ["Be", 0.1667, 0.2896, 0.841], ["Be", 0.036, 0.1727, 0.7106], ["Be", 0.662, 0.4594, 0.5601], ["O", 0.0162, 0.6422, 0.8598], ["O", 0.2179, 0.5796, 0.8256], ["O", 0.3075, 0.6585, 0.6248], ["Be", 0.5958, 0.8874, 0.9287], ["Be", 0.2673, 0.3086, 0.6182], ["Si", 0.9149, 0.6484, 0.3323], ["O", 0.0368, 0.9151, 0.3192], ["Be", 0.7117, 0.0817, 0.4437], ["Si", 0.3346, 0.1032, 0.4979], ["Be", 0.5588, 0.0336, 0.5948], ["O", 0.91, 0.551, 0.4339], ["Be", 0.414, 0.4679, 0.0561], ["Be", 0.8373, 0.2151, 0.8622], ["O", 0.6483, 0.1667, 0.1064], ["Be", 0.1414, 0.6506, 0.4093], ["Be", 0.9523, 0.8779, 0.9097], ["O", 0.4605, 0.6239, 0.4399], ["O", 0.6066, 0.3768, 0.4819], ["O", 0.298, 0.0524, 0.7957]]}, "run_times": ["r²SCAN and HSE06 on the channel's crystal in our DFT code (4 atoms): 11 s on 16 vCPUs (Intel Xeon).", "melt, quench and vibrations of the glass with PET-MAD, 6 runs (143 atoms): 2,353 to 3,556 s each on 4 vCPUs (AMD EPYC).", "r²SCAN relaxation of the glass in our DFT code, 6 runs (143 atoms): 131 to 321 s each on 16 vCPUs (AMD EPYC, Intel Xeon).", "levels of the glass in our DFT code, once with HSE06 and twice with dielectric-dependent PBE0, 6 runs (143 atoms): 154 to 404 s each on 16 vCPUs (AMD EPYC, Intel Xeon).", "melt and quench of the insulator on the channel with PET-MAD, 10 runs (320 atoms): 1,354 to 3,474 s each on 16 vCPUs (AMD EPYC).", "r²SCAN relaxation of the stack in our DFT code, 10 runs (410 atoms): 277 to 821 s each on 16 vCPUs (AMD EPYC, Intel Xeon)."]}